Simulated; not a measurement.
{"formula": "CdZn3Te4", "space_group": "P-43m", "property": "pair of antisites", "of": {"defect": "Cd and Zn on each other's sites", "charge": 0}, "method": {"name": "r²SCAN+rVV10 supercell, relaxed in a fixed cell", "program": "dft", "known_error": "It wasn't checked against measurement; in seven tests a larger cell changed it by up to 0.34 eV, and may change it by more where the two atoms aren't neighbours or leave their sites."}, "notes": ["Two nearby atoms of unlike elements, from among Cd, Te and Zn, were exchanged in a supercell of 64 atoms that repeats every 12.4 Å, and all atoms were relaxed in the fixed cell.", "Only the neutral defect was calculated, though in a crystal with a gap a charged one may cost less.", "The values leave out spin–orbit coupling.", "The remaining notes are on the crystal's structure and ground state.", "The gap in r²SCAN+rVV10 is typically 20 to 30% too narrow, by our tests.", "With spin–orbit coupling a gap in r²SCAN+rVV10 is usually too narrow, so it needn't be nearer the real one than the gap without."], "caution": "Some of these results are doubtful; see the notes after them.", "values": {"energy_to_exchange_two_nearby_atoms_eV": -0.06}, "structure": {"cell": {"a": 6.192}, "sites": [["Cd", "1a", 0, 0, 0], ["Zn", "3c", 0, 0.5, 0.5], ["Te", "4e", 0.2598, 0.2598, 0.2598]], "relaxed_in": "r²SCAN+rVV10", "starting_structure": "an ordered model of a disordered alloy, made by putting other elements into a structure from the Materials Project or the Crystallography Open Database and relaxing it with the learned potential PET-OMat"}, "ground_state": {"method": "r²SCAN+rVV10", "program": "dft", "energy_above_hull_meV_per_atom": 11, "magnetic_order": "none"}, "notes_on_the_results": {"notes": ["The cheapest pair is Cd–Zn (4.38 Å), whose exchange takes −0.06 eV. Since that is below zero, the crystal is lower with some atoms exchanged than in this order.", "The mean distance to the atoms that were nearest to each site goes from 2.79 to 2.64 Å with Zn on Cd's site (4 Te) and from 2.65 to 2.80 Å with Cd on Zn's site (4 Te).", "The crystal's gap in r²SCAN+rVV10 is 1.57 eV, and the swap leaves no level deep in it, and no free electrons or holes.", "A learned potential (PET-OMat) gave DFT its first guess, and found no other low minimum by pushing the atoms around this pair, leaving aside any in which it goes back. Further pairs were relaxed only with that potential, which puts Te–Zn (2.65 Å) and Cd–Te (2.79 Å) higher, though it can misrank them."]}, "run_times": {"this_property": ["The learned potential PET-OMat, relaxations of a supercell with an antisite pair (64 atoms, 3 defect positions): 45 s on 16 vCPUs (AMD EPYC).", "r²SCAN+rVV10 relaxation in a fixed cell, 2 runs (64 atoms, 4 k-points, 4 steps): 34 to 36 s each on 16 vCPUs (AMD EPYC).", "r²SCAN+rVV10 single point, 3 runs (64 atoms): from 46 s (4 k-points, spin-polarised) to 1.8 min (3×3×3 k-mesh) on 16 vCPUs (AMD EPYC), summing to 3.4 min.", "r²SCAN+rVV10 single point (8 atoms, 6×6×6 k-mesh): 13 s on 4 vCPUs (AMD EPYC).", "Together these used 86 vCPU-minutes.", "Its runs, timed or not, include those on the perfect crystal."]}}